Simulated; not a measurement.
{"formula": "Nb4BTe5", "space_group": "C2/m", "property": "electric field gradients and quadrupole couplings", "method": {"name": "r²SCAN", "program": "dft", "known_error": "In our tests on 74 crystals, 83 quadrupole couplings of various elements lay typically 10% from the measured ones, and within 25% four times in five, though small ones can be far off."}, "notes": ["The gradients are for atoms at rest. Vzz is the tensor's principal value of largest size. A coupling is the size of eQVzz/h, for the isotope's tabulated quadrupole moment Q (Stone, IAEA, INDC(NDS)-0833, 2021). A site's number counts its element's sites in the structure's order.", "Spin–orbit coupling is left out, which can move the gradients at and beside Te. In our tests it moved some heavy elements' by next to nothing, and Bi's in Bi₂Se₃ by over half."], "structure": {"cell": {"a": 16.912, "b": 3.592, "c": 7.815, "beta": 103.06}, "sites": [["Nb", "4i", 0.1336, 0, 0.0688], ["Nb", "4i", 0.4963, 0, 0.1898], ["B", "2a", 0, 0, 0], ["Te", "2c", 0, 0, 0.5], ["Te", "4i", 0.327, 0, 0.1732], ["Te", "4i", 0.3402, 0, 0.6541]], "relaxed_in": "r²SCAN", "starting_structure": "a calculated one from the Alexandria database"}, "values": {"sites": {"Nb1": {"Vzz_1e21_V_per_m2": -3.87, "asymmetry": 0.28, "isotope": "93Nb", "quadrupole_coupling_size_MHz": 29.9, "highest_NQR_line_MHz": 4.96}, "Nb2": {"Vzz_1e21_V_per_m2": -2.19, "asymmetry": 0.32, "isotope": "93Nb", "quadrupole_coupling_size_MHz": 16.9, "highest_NQR_line_MHz": 2.8}, "B": {"Vzz_1e21_V_per_m2": -0.41, "asymmetry": 0.46, "Vzz_axis": "towards a neighbouring Nb", "isotope": "11B", "quadrupole_coupling_size_MHz": 0.402, "highest_NQR_line_MHz": 0.208}, "Te1": {"Vzz_1e21_V_per_m2": -25.3, "asymmetry": 0.32}, "Te2": {"Vzz_1e21_V_per_m2": -9.59, "asymmetry": 0.14}, "Te3": {"Vzz_1e21_V_per_m2": -11.8, "asymmetry": 0.06}}}, "ground_state": {"method": "r²SCAN", "program": "dft", "energy_above_hull_meV_per_atom": 42, "magnetic_order": "none"}, "notes_on_the_results": {"notes": ["By Löwdin's projections, B's p orbital along the axis of Vzz holds 0.92 electrons, and the two across it 0.89 each on average. These counts move charge from anions to cations, so they compare only between sites with like neighbours, and to about 0.03 electron. In our tests an imbalance of under 0.2 electron followed the gradient poorly.", "At Nb1, Nb2, Te1, Te2 and Te3, a coarser mesh of k-points may change the gradient by up to a quarter, or by 0.04 × 10²¹ V/m² where it is small."]}, "run_times": {"this_property": ["r²SCAN single point with electric field gradients, 2 runs (10 atoms): 30 s (864 k-points) and 32 s (1,728 k-points) on 16 vCPUs (AMD EPYC).", "r²SCAN single point (10 atoms, 450 k-points): 21 s on 16 vCPUs (AMD EPYC).", "Together these used 22 vCPU-minutes."]}}